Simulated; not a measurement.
{"formula": "CaS", "space_group": "Fm-3m", "property": "point defect", "of": {"defect": "interstitial Ca"}, "method": {"name": "r²SCAN supercell at one k-point, searched from several starting structures in PBEsol, corrected for its size, and set against HSE06's band edges", "program": "VASP 6.6.1, with our DFT code for the band edges and the permittivity, and pydefect 0.10.1 for the correction", "known_error": "This sort of defect wasn't checked systematically, but donors' levels deeper than 0.1 eV were 0.4 eV from measured ones on average, and anion vacancies' 0.6 eV; formation energies were 0.5 eV off for Schottky and Frenkel pairs, nearly all in halides, and a like calculation of neutral oxygen vacancies was 0.8 eV off."}, "notes": ["Charges from +2 to 0 were calculated, in a supercell of 54 atoms whose images lie 12.1 Å apart. There, at one mean-value k-point, away from Γ, VASP relaxed four defect structures with PBEsol, and then, with r²SCAN, the best at each charge that the defect held. A relaxation stops, often at its first step in the second functional, once it is predicted to gain under 4 meV more in the first or 8 meV in the second, and that gain is counted. One that runs out of steps may have up to 50 meV left. The size correction (after Kumagai and Oba) uses a static permittivity of 10.8.", "The remaining notes are on the crystal's structure and ground state.", "The gap in r²SCAN is typically 20 to 30% too narrow, by our tests."], "caution": "Some of these results are doubtful; see the notes after them.", "values": {"host_band_gap_eV": 3.42, "stable_charges": [2, 1, 0], "further_charges_may_be_stable": true, "transition_levels": [{"charges": "+2/+1", "above_valence_band_eV": 3.21, "below_conduction_band_eV": 0.2, "kind": "shallow donor"}, {"charges": "+1/0", "above_valence_band_eV": 3.37, "below_conduction_band_eV": 0.05, "kind": "shallow donor"}], "formation_energy_with_fermi_level_at_valence_band_top_eV": {"+2": -1.29, "+1": 1.92, "0": 5.29}, "formation_energy_with_fermi_level_in_mid_gap_eV": 2.12, "growth_for_these_energies": {"favours_the_defect": "most", "chemical_potentials_from_elements_at_0_K_eV": {"Ca": 0.0}, "in_equilibrium_with": ["elemental Ca"]}, "opposite_growth": {"chemical_potentials_from_elements_at_0_K_eV": {"Ca": -4.92}, "in_equilibrium_with": ["elemental S"], "adds_to_formation_energy_eV": 4.92}}, "structure": {"cell": {"a": 5.696}, "sites": [["Ca", "4a", 0, 0, 0], ["S", "4b", 0.5, 0.5, 0.5]], "relaxed_in": "r²SCAN", "starting_structure": "a measured one from the Crystallography Open Database"}, "ground_state": {"method": "r²SCAN", "program": "our DFT code", "energy_above_hull_meV_per_atom": 0, "magnetic_order": "none"}, "notes_on_the_results": {"notes": ["Aligned by the mean electrostatic potential, HSE06's valence-band top lies 0.39 eV below r²SCAN's, and its conduction-band bottom 0.22 eV above r²SCAN's, whose gap is 2.81 eV with the supercell's settings. Unless it is said below, a deep level stays put while those edges move, so its depth changes by that edge's shift.", "The level (+2/+1) is shallow: no deeper state of its electron was found by a search that began in PBEsol, and a hydrogen-like model with a calculated band mass of 0.42 free-electron masses binds it by roughly 0.2 eV. The level (+1/0) is shallow: no deeper state of its electron was found by a search that began in PBEsol, and a hydrogen-like model with a calculated band mass of 0.42 free-electron masses binds it by roughly 0.05 eV.", "At a charge of +2, it has 4 S at 2.53 Å and 4 Ca at 2.88 Å.", "No run was made at a negative charge, since the search stops where PBEsol shows no level of the defect's own for more electrons, so such a state isn't ruled out.", "With the Fermi level less than 0.65 eV above the valence-band top its energy is below zero, so it would form until it had pushed the Fermi level back.", "Only the nearest neighbours are listed, so longer bonds may be left out. HSE06 often makes so wide a gap too narrow, by a few tenths of an eV or, in the widest, by over 2 eV, so levels may lie further from one edge or both than is given, and one just inside the true gap may be missed. The edges' error also passes into the formation energies of charged states, and of those with a shallow or localised carrier."]}, "run_times": {"this_property": ["Our DFT code, r²SCAN single point (2 atoms, 6×6×6 k-mesh): 4 s on 4 vCPUs (AMD EPYC).", "Our DFT code, HSE06 single point (2 atoms, 6×6×6 k-mesh): 4 s on 16 vCPUs (AMD EPYC).", "Our DFT code, r²SCAN single point with band energies (2 atoms, 7×7×7 k-mesh, bands at 4 k-points): 4 s on 4 vCPUs (AMD EPYC).", "Our DFT code, r²SCAN DFPT Γ-point phonons, permittivity and Born charges with their ground state (2 atoms, 6×6×6 k-mesh, further k-points of its own for the field's response): 8 s on 4 vCPUs (AMD EPYC).", "pydefect, finite-size charge corrections, 4 runs: 2 s each on 4 vCPUs, summing to 8 s.", "Its runs, timed or not, include those on the perfect crystal, and any on an element, but not those behind its hull of competing phases."]}}